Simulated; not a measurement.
{"formula": "Rb2KZnBr5", "space_group": "I4/mcm", "property": "electric field gradients and quadrupole couplings", "method": {"name": "r²SCAN+rVV10", "program": "dft", "known_error": "In our tests on 74 crystals, 83 quadrupole couplings of various elements lay typically 10% from the measured ones, and within 25% four times in five, though small ones can be far off."}, "notes": ["The gradients are for atoms at rest. Vzz is the tensor's principal value of largest size. A coupling is the size of eQVzz/h, for the isotope's tabulated quadrupole moment Q (Stone, IAEA, INDC(NDS)-0833, 2021). A site's number counts its element's sites in the structure's order.", "The remaining notes are on the crystal's structure and ground state.", "The gap of a halide in r²SCAN+rVV10 is typically 25 to 35% too narrow, by our tests."], "values": {"sites": {"Rb": {"Vzz_1e21_V_per_m2": -3.91, "asymmetry": 0.17, "isotope": "87Rb", "quadrupole_coupling_size_MHz": 12.6, "highest_NQR_line_MHz": 6.35}, "K": {"Vzz_1e21_V_per_m2": -0.55, "asymmetry": 0.0, "isotope": "39K", "quadrupole_coupling_size_MHz": 0.807, "highest_NQR_line_MHz": 0.404}, "Zn": {"Vzz_1e21_V_per_m2": -0.68, "asymmetry": 0.0, "isotope": "67Zn", "quadrupole_coupling_size_MHz": 2.0, "highest_NQR_line_MHz": 0.599}, "Br1": {"Vzz_1e21_V_per_m2": 2.28, "asymmetry": 0.0, "Vzz_axis": "along c (towards a neighbouring K)", "isotope": "79Br", "quadrupole_coupling_size_MHz": 17.0, "highest_NQR_line_MHz": 8.52}, "Br2": {"Vzz_1e21_V_per_m2": 21.0, "asymmetry": 0.06, "Vzz_axis": "towards a neighbouring Zn", "isotope": "79Br", "quadrupole_coupling_size_MHz": 157, "highest_NQR_line_MHz": 78.4}}}, "structure": {"cell": {"a": 8.993, "c": 14.765}, "sites": [["Rb", "8h", 0.1548, 0.6548, 0], ["K", "4a", 0, 0, 0.25], ["Zn", "4b", 0, 0.5, 0.25], ["Br", "4c", 0, 0, 0], ["Br", "16l", 0.1508, 0.6508, 0.3471]], "relaxed_in": "r²SCAN+rVV10", "starting_structure": "a calculated one from the Alexandria database"}, "ground_state": {"method": "r²SCAN+rVV10", "program": "dft", "energy_above_hull_meV_per_atom": 18, "magnetic_order": "none"}, "notes_on_the_results": {"notes": ["By Löwdin's projections, Br1's p orbital along the axis of Vzz holds 1.93 electrons, and the two across it 1.93 each on average; Br2's p orbital along the axis of Vzz holds 1.80 electrons, and the two across it 1.95 each on average. These counts move charge from anions to cations, so they compare only between sites with like neighbours, and to about 0.03 electron. In our tests an imbalance of under 0.2 electron followed the gradient poorly."]}, "run_times": {"this_property": ["r²SCAN+rVV10 single point with electric field gradients (18 atoms, 75 k-points): 31 s on 4 vCPUs (Intel Xeon).", "r²SCAN+rVV10 single point (18 atoms, 75 k-points): 46 s on 4 vCPUs (Intel Xeon).", "Together these used 5.1 vCPU-minutes."]}}